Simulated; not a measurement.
{"formula": "Ag2Zn3F8", "space_group": "C2/m", "property": "point defect", "of": {"defect": "interstitial H"}, "method": {"name": "HSE06 supercell at one k-point, with the atoms held where r²SCAN left them after a search in PBEsol, and corrected for its size", "program": "VASP 6.6.1, with our DFT code for the band gap and the permittivities, and pydefect 0.10.1 for the correction", "known_error": "Hydrogen's levels were 0.09 eV from measured ones on average in eight semiconductors, though in wide gaps it came out deep where a shallow state is also seen."}, "notes": ["Charges from +1 to −1 were calculated, in a supercell of 78 atoms whose images lie 10.6 Å apart. There, at one mean-value k-point, away from Γ, VASP relaxed twelve defect structures with PBEsol, and then, with r²SCAN, the best at each charge that the defect held. A relaxation stops, often at its first step in the second functional, once it is predicted to gain under 4 meV more in the first or 8 meV in the second, and that gain is counted. One that runs out of steps may have up to 50 meV left. The size correction (after Kumagai and Oba) uses a static permittivity of 6.9 to 8.3 by axis.", "Only its likeliest places were calculated, so a lower one may have been missed. Only the nearest neighbours are listed, so longer bonds may be left out.", "The remaining notes are on the crystal's structure and ground state.", "r²SCAN puts Cu's and Ag's filled d levels too high, so such a compound's gap is typically 1 to 2 eV too narrow, and can close."], "caution": "Some of these results are doubtful; see the notes after them.", "structure": {"cell": {"a": 10.942, "b": 6.244, "c": 5.277, "beta": 92.03}, "sites": [["Ag", "4i", 0.2786, 0, 0.9839], ["Zn", "2a", 0, 0, 0], ["Zn", "4h", 0, 0.2585, 0.5], ["F", "4i", 0.0974, 0, 0.6749], ["F", "4i", 0.3969, 0, 0.3633], ["F", "8j", 0.0988, 0.223, 0.1886]], "relaxed_in": "r²SCAN", "starting_structure": "a calculated one from the Alexandria database"}, "values": {"host_band_gap_eV": 3.6, "stable_charges": [1, -1], "transition_levels": [{"charges": "+1/-1", "above_valence_band_eV": 3.18, "below_conduction_band_eV": 0.41}]}, "ground_state": {"method": "r²SCAN", "program": "our DFT code", "energy_above_hull_meV_per_atom": 57, "magnetic_order": "none"}, "notes_on_the_results": {"notes": ["VASP then ran HSE06 on three of the defect's structures and on the perfect cell, with the atoms held. Those are the states that were stable in r²SCAN or might become so, and the hybrid hasn't tested any other charge. The valence-band top is the perfect cell's highest level, moved by r²SCAN's step from its k-point to the true top, and the gap of 3.6 eV is HSE06's by our DFT code.", "As the Fermi level rises through the gap, the defect's charge goes from +1 to −1. (+1/−1) lies 3.18 eV above the valence-band top and 0.41 eV below the conduction-band bottom. It takes more than one electron at once (negative U), and there the charge 0 lies 0.29 eV higher by a hydrogen-like estimate.", "Counting from the valence-band top, the study from r²SCAN's energies, in the same gap, has (+1/−1) at 2.90 eV.", "At a charge of +1, it has 2 F at 1.10 to 1.23 Å, and one F atom has moved 0.8 Å towards it. At a charge of −1, it has 2 Ag at 1.75 Å, and one F atom has moved 1.0 Å away from it.", "HSE06 often makes so wide a gap too narrow, by a few tenths of an eV or, in the widest, by over 2 eV, so levels may lie further from one edge or both than is given, and one just inside the true gap may be missed."]}, "run_times": {"this_property": ["Our DFT code, r²SCAN single point (13 atoms, 50 k-points): 7 s on 4 vCPUs (Intel Xeon).", "Our DFT code, HSE06 single point (13 atoms, 50 k-points): 31 s on 16 vCPUs (AMD EPYC).", "Our DFT code, r²SCAN single point with band energies (13 atoms, 135 k-points, bands at 4 k-points): 11 s on 4 vCPUs (Intel Xeon).", "Our DFT code, r²SCAN DFPT Γ-point phonons, permittivity and Born charges with their ground state (13 atoms, 90 k-points, further k-points of its own for the field's response): 63 s on 16 vCPUs (Intel Xeon).", "pydefect, finite-size charge corrections, 14 runs: 2 to 4 s each on 4 vCPUs, summing to 31 s.", "Its runs, timed or not, include those on the perfect crystal, and the semilocal search for the defect's structures."]}}